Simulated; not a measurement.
{"formula": "Hg3Te2Se", "space_group": "Imm2", "property": "surface energy and work function", "of": {"face": "(0 1 1)", "terminations": ["half a plane of Hg, with Te at 0.57 Å beneath it as cut", "half a plane of Hg, with Se at 1.33 Å beneath it as cut"]}, "method": {"name": "r²SCAN+rVV10 on a slab", "program": "dft", "known_error": "In our r²SCAN tests, work functions were 0.2 eV too low on average and up to 0.7 (37 faces of 16 crystals), and five elements' mean surface energies within 21% of measurement; compounds' are untested."}, "notes": ["The surface stress is rough: in our test on one face of a metal, it went from 0.8 to 1.9 N/m with the mesh and the thickness.", "The cut leaves half of one plane on each side, and a face that ends in a whole plane can have very different values.", "The cut breaks 5.9 Hg–Te (2.82 to 2.83 Å) and 2.9 Hg–Se (2.70 Å) bonds per nm², for the two new faces together.", "The slab's two sides differ, so its energy and stress are their means, and any pair of numbers is in the order of the terminations.", "The slab is bare and stoichiometric. A learned potential (PET-OMat) chose its cut and starting positions, from which r²SCAN+rVV10 relaxed it, with its middle held. A reconstruction may have been missed, and no other thickness was tried.", "The values leave out spin–orbit coupling."], "caution": "Some of these results are doubtful; see the notes after them.", "structure": {"cell": {"a": 4.53, "b": 13.592, "c": 6.381}, "sites": [["Hg", "2a", 0, 0, 0], ["Hg", "4d", 0, 0.3414, 0.0251], ["Te", "4d", 0, 0.166, 0.2644], ["Se", "2b", 0, 0.5, 0.2698]], "relaxed_in": "r²SCAN+rVV10", "starting_structure": "a calculated one from the Alexandria database", "slab": {"atoms": 36, "thickness_A": 17.3, "surface_cell": {"a": 7.84, "b": 9.06, "gamma": 106.8}}}, "values": {"mean_surface_energy_J_per_m2": 0.43, "work_function_eV": [5.24, 3.66], "mean_tensile_surface_stress_averaged_over_directions_N_per_m": 0.0, "outer_atoms_move_out_from_slab_middle_A": [{"Hg": -1.35}, {"Hg": -1.04}]}, "ground_state": {"method": "r²SCAN+rVV10", "program": "dft", "energy_above_hull_meV_per_atom": 14, "magnetic_order": "none"}, "notes_on_the_results": {"notes": ["Relaxing moves Hg atoms by up to 1.5 Å, so the values are of a face that has rearranged, and may no longer end as it was cut.", "Another cut of this face gives 0.48 J/m², as the mean of its two sides.", "Another cut of this face gives 0.43 J/m², as the mean of its two sides.", "The remaining notes are on the crystal's structure and ground state.", "The ground state's bands, in r²SCAN+rVV10, touch or overlap only slightly, and that functional can close a real gap."]}, "run_times": {"this_property": ["The learned potential PET-OMat, first guess at the structure, which DFT may not use (6 atoms): 12 s on 4 vCPUs (AMD EPYC).", "The learned potential PET-OMat, screening and relaxations of candidate slabs, 3 runs (at most 112 atoms): from 25 s (1 face) to 6.7 min (14 faces) on 16 vCPUs, summing to 8.4 min.", "r²SCAN+rVV10 relaxation in a fixed cell (12 atoms, 48 k-points, cell with vacuum, 8 steps): 2.2 min on 4 vCPUs (Intel Xeon 6975P-C).", "r²SCAN+rVV10 relaxation in a fixed cell, 4 runs (cell with vacuum): from 2.7 min (36 atoms, 20 k-points, 7 steps) to 6.8 min (60 atoms, 12 k-points, 15 steps) on 16 vCPUs (AMD EPYC), summing to 15 min.", "r²SCAN+rVV10 relaxation in a fixed cell (60 atoms, 12 k-points, cell with vacuum, 6 steps): 10 s on one H100 GPU.", "r²SCAN+rVV10 single point, 2 runs (12 atoms): 68 s (108 k-points, cell with vacuum) and 3.4 min (567 k-points) on 4 vCPUs.", "r²SCAN+rVV10 single point, 7 runs: from 27 s (6 atoms, 1,080 k-points) to 7.2 min (60 atoms, 27 k-points, cell with vacuum) on 16 vCPUs, summing to 20 min.", "r²SCAN+rVV10 single point with band energies (60 atoms, 27 k-points, bands at 10 k-points, cell with vacuum): 10 s on one H100 GPU.", "Together these used 12 vCPU-hours and 20 s of an H100.", "These runs were for 6 cuts of its faces together."]}}